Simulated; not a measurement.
{"formula": "SrCrF4", "space_group": "C2/c", "property": "magnetic ground state among collinear orders", "method": {"name": "r²SCAN+U (U = 1 eV on Cr)", "program": "dft", "known_error": "On oxides and halides with a U in our tests, it told rightly whether a magnet has a net moment or is an antiferromagnet in 158 of 184, missed measured ordered moments by 0.3 μB on average, and gave an order to 10 of 11 that really have none. Its competing phases and elements may have used any of our builds. Put on one zero, their energies agreed within 0.13 meV per atom in nine of ten, but about one magnetic run in fifty ended in another state."}, "notes": ["The moments are spins alone, and a site's is that within a sphere whose radius is about 0.4 of its atom's shortest bond.", "In our tests on five chlorides and bromides, the gap in r²SCAN with a U was up to 1.5 eV too narrow. We have tested no fluoride, whose gap may be several eV too narrow."], "caution": "Some of these results are doubtful; see the notes after them.", "structure": {"cell": {"a": 7.171, "b": 11.205, "c": 5.627, "beta": 128.79}, "sites": [["Sr", "4e", 0, 0.1271, 0.25], ["Cr", "4e", 0, 0.6159, 0.25], ["F", "8f", 0.1674, 0.265, 0.6842], ["F", "8f", 0.2293, 0.4989, 0.2903]], "relaxed_in": "r²SCAN+U (U = 1 eV on Cr)", "starting_structure": "a calculated one from the Alexandria database"}, "values": {"magnetic_order": "ferromagnetic", "kind_of_order_is_decided_in_this_method": true, "net_moment_μB_per_formula_unit": 4.0, "magnetisation_T": 0.53, "site_moments_μB": {"Cr": 3.09}, "list_of_orders": [{"order": "parallel spins", "energy_meV_per_magnetic_atom": 0}, {"order": "spins opposed in none of the Cr–Cr pairs at 3.83 Å, half at 4.14 Å and half at 6.65 Å", "energy_meV_per_magnetic_atom": 0.5}, {"order": "spins opposed in none of the Cr–Cr pairs at 3.83 Å, all at 4.14 Å and all at 6.65 Å", "energy_meV_per_magnetic_atom": 0.9}, {"order": "spins opposed in half of the Cr–Cr pairs at 3.83 Å, none at 4.14 Å and half at 6.65 Å", "energy_meV_per_magnetic_atom": 1.3}, {"order": "spins opposed in all of the Cr–Cr pairs at 3.83 Å, none at 4.14 Å and all at 6.65 Å", "energy_meV_per_magnetic_atom": 2.5}]}, "ground_state": {"method": "r²SCAN+U", "program": "dft", "energy_above_hull_meV_per_atom": 37}, "notes_on_the_results": {"notes": ["By their coarse meshes of k-points, the list's energies can be several meV off.", "The crystal lies 37 meV per atom above another structure of this formula, a measured one (COD 1534091) in space group I4/mcm.", "The lowest calculated mixture of competing phases rests on the fitted energy of Cr, with which that metal's compounds are usually off by 0.1 eV for each of its atoms, and seldom by over 0.3. Alloys and other metal-rich compounds of Cr are left out in r²SCAN+U, and one of them might lower the mixture.", "This is the lowest state found from ten collinear starts. The list's distances and energies, per Cr, are from rougher runs with fewer k-points, on the structure relaxed from parallel spins. With the full k-points, and relaxed only where that promised a gain, the best other state lies 0.5 meV per Cr higher. The list leaves out further states, from +1.8 up.", "The electrons with a U may settle in several states, and this is the lowest that a search found in this cell."]}}